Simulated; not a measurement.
{"formula": "Sr4RuO6", "space_group": "R-3c", "property": "vacancy", "of": {"defect": "O vacancy", "charge": 0}, "method": {"name": "r²SCAN supercell, relaxed in a fixed cell", "program": "dft", "known_error": "In 25 pure metals the vacancy's energy was 0.3 eV from the measured one on average and up to 1.1 eV off, and O's in twelve oxides 0.8 eV and up to 1.9; no alloy or metallic compound was checked, and of magnetic compounds only two oxides, whose O vacancies were 0.3 and 0.9 eV too high."}, "notes": ["It is in an antiferromagnetic supercell of 88 atoms that repeats every 11.8 Å.", "In the compound the chemical potential of O is at most its element's, and wherever it is lower, the vacancy costs less by as much.", "Only the neutral defect was calculated, though in a crystal with a gap a charged one may cost less.", "The remaining notes are on the crystal's structure and ground state.", "r²SCAN can choose the wrong magnetic order, or give one to a crystal that really has none."], "caution": "The crystal's structure or ground state is in some doubt; see the notes after the results.", "structure": {"cell": {"a": 9.791, "c": 11.758}, "sites": [["Sr", "6a", 0, 0, 0.25], ["Sr", "18e", 0.3639, 0, 0.25], ["Ru", "6b", 0, 0, 0], ["O", "36f", 0.0275, 0.1842, 0.4018]], "relaxed_in": "r²SCAN", "starting_structure": "a calculated one from the Alexandria database"}, "values": {"formation_energy_with_its_atom_put_in_its_element_eV": 4.92, "the_same_with_no_atom_moved_eV": 5.47, "element_as": "O₂ molecules", "change_of_net_moment_muB": 2.0}, "ground_state": {"method": "r²SCAN", "program": "dft", "energy_above_hull_meV_per_atom": 0, "magnetic_order": "antiferromagnetic"}, "notes_on_the_results": {"notes": ["Relaxing moves the nearest atom, Ru, by 0.02 Å inwards.", "The crystal's gap in r²SCAN is 0.53 eV, and the vacancy leaves 1.0 electrons in it, about 0.3 eV above the valence band.", "A learned potential (PET-OMat) gave DFT its first guess, and found no other low minimum by pushing the atoms around this vacancy.", "The remaining notes are on the crystal's structure and ground state.", "Without a U, the gap in r²SCAN of a compound with moments on an open d shell can be several times too narrow.", "The ground state leaves out spin–orbit coupling, which is strong on Ru, and can change or remove the moments, and with them the order and any gap."]}, "run_times": {"this_property": ["The learned potential PET-OMat, relaxations of a supercell with a vacancy (87 atoms, 1 defect position): 36 s on 16 vCPUs (Intel Xeon).", "r²SCAN relaxation in a fixed cell, 2 runs (2×2×2 k-mesh, spin-polarised): 91 s (88 atoms, 5 steps) and 4.4 min (87 atoms, 11 steps) on 16 vCPUs (AMD EPYC).", "r²SCAN single point, 4 runs (spin-polarised): from 24 s (22 atoms, 128 k-points) to 5.5 min (87 atoms, 32 k-points) on 16 vCPUs, summing to 9.1 min.", "r²SCAN single point (22 atoms, 32 k-points, spin-polarised): 16 s on 4 vCPUs (AMD EPYC).", "Together these used 4.2 vCPU-hours.", "Its runs, timed or not, include those on the perfect crystal, but not any shared ones behind its element's energy."]}}